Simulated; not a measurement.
{"property": "adsorption energy", "adsorbate": "Hf(OMe)4", "adsorbate_name": "tetramethoxohafnium", "adsorbate_formula": "C4H12HfO4", "surface": "bare TiN(100)", "series": ["Adsorption of compounds of Hf on bare TiN(100), changing the ligands", "Adsorption of Hf(OMe)4 on the metals, nitrides and oxides that meet in selective deposition, changing the surface"], "definition": "The energy of the slab with one adsorbate, less those of the relaxed clean slab and the free adsorbate, so that a negative one means binding. It has no zero-point, thermal or spin–orbit term.", "method": "Plane-wave PAW DFT, with a dipole correction and Gaussian smearing of 0.2 eV, extrapolated to none. r²SCAN+rVV10 relaxed the slabs at a cutoff of 570 eV with a shifted 2×2 mesh, and their energies are single points with a Γ-centred 3×3 mesh. rev-vdW-DF2 and vdW-DF2 each relaxed the lowest structure and its references again, with no search of its own (so a looser form may be lower in it) and with the slab scaled to its own lattice, at 510 eV (570 for vdW-DF2). The free adsorbate is in a box, at Γ with 0.01 eV of smearing, relaxed from a conformer that the learned potential OrbMol chose. The DFT code's cutoffs are the middle of a smooth edge, and its single points have its search for lower electronic states. The slab's runs have no spin.", "slab": "The slab was cut from the bulk crystal, with 4 atomic layers. The lowest 2 are held at the bulk's places. Its cell has 52 Ti and 52 N, and one adsorbate on one side, which is 0.86 per nm².", "search": "The learned potential PET-MAD with D3 and another learned potential proposed poses from 240 starts and 48 further moves. DFT took a few steps in 5 trials, and went on to relax 2. The search was for the whole molecule, and didn't look for its reactions, whose products may lie much lower. Starts were put in contact, so a barrier may lie between the gas and a structure here.", "known_errors": "Against 5 measured energies of small molecules on RuO₂, IrO₂ and TiN, r²SCAN+rVV10 failed our check. It missed them by 0.47 eV on average (41% of their mean), mostly binding too strongly. The other methods' errors in the energies were 31% in rev-vdW-DF2, 17% in vdW-DF2 and 36% in RPBE. None of those adsorbates had Hf. Against the RPA on its own structures, on Cu, Ru, Mo and TiN, r²SCAN+rVV10 bound molecules more strongly by 0.42 eV on average (44%, in 38 cases), and atoms and radicals by 0.45 eV (12%, in 17). rev-vdW-DF2 did so by 21% and 13%. In 70 random cases, two searches that were at least as thorough as this one differed by over 0.05 eV in five (by up to 1.2 eV, or about 50%), and in a sixth only one of them found a minimum with the molecule whole. So a lower structure is missed in a few per cent or more. In 25 cases, 1.3 to 2 times the area moved the energy by 0.02 eV on average (1%), and 0.19 at most. On ten metallic faces two more held layers moved CO's and O's energies by 0.06 eV on average (2%), and by 0.13 at most. ", "notes": ["The energies count from a single molecule, but its vapour can be largely dimers or larger clusters, from which it would bind less strongly."], "adsorption_energy_eV": {"r²SCAN+rVV10": -3.78, "rev-vdW-DF2": -3.23, "vdW-DF2": -2.85}, "agreement": "The 3 functionals agree on the sign. They span 0.93 eV, or 25% of r²SCAN+rVV10's value.", "log10_of_the_desorption_rate_per_s": {"about": "Only an estimate, which takes the binding energy for the barrier. Its prefactor of 1e16 per second is assumed, and could be off by two or three powers of ten. Each 0.1 eV of error in the energy is about another, and r²SCAN+rVV10 mostly binds too strongly, so the true rate is probably higher, and may lie outside the range. A reaction may come first.", "150 °C": {"r²SCAN+rVV10": -29, "range_over_the_functionals": [-29, -18]}, "300 °C": {"r²SCAN+rVV10": -17, "range_over_the_functionals": [-17, -9]}}, "in_r²SCAN+rVV10": {"geometry": {"about": "A bond here is a distance within 0.4 Å of the sum of two covalent radii, or 0.3 Å with H.", "binding": "Its Hf is bonded to 1 N of the surface; 4 of its O are each bonded to 1 Ti of the surface.", "bonds_to_the_surface": {"adsorbate Hf (which had bonds to 4 O) to surface N (which had bonds to 5 Ti)": {"ang": [1.98], "bond_index_ICOBI": [1.09]}, "adsorbate O (which had bonds to 1 C and 1 Hf) to surface Ti (which had 5 N among its neighbours)": {"ang": [2.21, 2.21, 2.21, 2.21], "bond_index_ICOBI": [0.29, 0.29, 0.29, 0.29]}}, "height_of_its_lowest_Hf_over_the_outermost_N_and_Ti_ang": 2.09, "its_most_changed_bonds_free_and_adsorbed_ang": {"Hf–O": [[1.916, 2.064], [1.916, 2.064], [1.916, 2.064], [1.916, 2.064]], "C–O": [[1.391, 1.41], [1.391, 1.409], [1.392, 1.41], [1.392, 1.409]]}, "largest_move_in_the_slab_but_for_H_ang": {"Ti": 0.16}, "shortest_distance_to_its_periodic_images_ang": 2.76}, "parts_of_the_energy_eV": {"straining_the_slab": 0.68, "straining_the_adsorbate": 2.93, "between_its_periodic_images_without_the_slab": -0.02, "joining_the_two_in_those_shapes": -7.37}, "rVV10's_term_within_the_whole_eV": -0.99, "bader_charges_e": {"net_on_the_adsorbate's_atoms": -0.45, "at_its_closest_bonds_before_and_after": {"adsorbate Hf (which had bonds to 4 O)": [2.65, 2.45], "surface N (which had bonds to 5 Ti)": [-1.78, -1.83], "adsorbate O (which had bonds to 1 C and 1 Hf)": [-1.27, -1.27], "surface Ti (which had 5 N among its neighbours)": [1.84, 1.87]}}, "dipole_of_the_free_adsorbate_debye": 0.01, "work_function_clean_and_covered_eV": [2.78, 2.18], "d_band_centre_of_the_clean_site_from_the_fermi_level_eV": {"Ti": 0.83}, "other_relaxed_structures": [{"binding": "Its Hf is bonded to 1 N of the surface; 4 of its O are each bonded to 1 Ti of the surface.", "closest_bonds": ["adsorbate Hf (which had bonds to 4 O) to surface N (which had bonds to 5 Ti), 1.98 Å", "adsorbate O (which had bonds to 1 C and 1 Hf) to surface Ti (which had 5 N among its neighbours), 2.20 Å"], "energy_from_the_same_zero_eV": -3.74}], "structure": {"about": "In Å, from the slab's nearest atom, with z along the outward normal.", "cell_ang": [[10.77, 0.0, 0.0], [0.0, 10.77, 0.0], [0.0, 0.0, 30.0]], "adsorbate": ["Hf 0.00 0.00 1.98", "C -3.06 0.25 2.86", "O -2.03 -0.36 2.12", "H -4.02 -0.22 2.61", "H -2.89 0.12 3.94", "H -3.12 1.32 2.64", "C -0.25 -3.06 2.86", "O 0.36 -2.03 2.12", "H 0.22 -4.02 2.61", "H -0.11 -2.89 3.94", "H -1.32 -3.11 2.65", "C 3.06 -0.24 2.86", "O 2.03 0.36 2.12", "H 4.02 0.23 2.62", "H 3.12 -1.31 2.65", "H 2.89 -0.11 3.94", "C 0.25 3.06 2.86", "O -0.36 2.03 2.12", "H 0.12 2.89 3.94", "H 1.32 3.11 2.64", "H -0.21 4.02 2.61"], "nearest_atoms_of_the_slab": ["N 0.00 0.00 0.00", "Ti 2.19 0.43 -0.09", "Ti 0.43 -2.19 -0.09", "Ti -0.43 2.19 -0.09", "Ti -2.19 -0.43 -0.09", "N -0.84 4.17 -0.03", "N 0.84 -4.17 -0.03", "N -4.17 -0.84 -0.03", "N 4.17 0.84 -0.03", "N 1.67 2.51 -0.08", "N -2.51 1.67 -0.08", "N -1.67 -2.51 -0.08", "N 2.51 -1.67 -0.08", "Ti 4.58 -1.26 -0.21", "Ti -4.58 1.26 -0.21", "Ti 1.26 4.58 -0.21", "Ti -1.26 -4.58 -0.21", "Ti 3.73 2.92 -0.20", "Ti -2.92 3.73 -0.20", "Ti -3.73 -2.92 -0.20", "Ti 2.92 -3.73 -0.20", "N 3.32 4.97 -0.04", "N -4.97 3.32 -0.04", "N 4.97 -3.33 -0.04", "N -3.33 -4.97 -0.04"]}}, "as_the_other_functionals_relaxed_it": {"rev-vdW-DF2": {"lattice_longer_by_percent": 0.1, "bond_from_its_Hf_to_N_ang": 1.99}, "vdW-DF2": {"lattice_longer_by_percent": 2.5, "bond_from_its_Hf_to_N_ang": 2.01}}, "orbital_levels_from_the_vacuum_eV": {"about": "An empty level within 1.2 eV of the vacuum is left out.", "r²SCAN+rVV10": {"free_adsorbate": {"highest_filled": -6.27}}}, "runs_below": "They are those on the slab with its adsorbate, and any that ran out of memory. The references' had like inputs, and are left out with their warnings. The first steps were stopped after six on purpose, which the DFT code can call a failure.", "run_times": ["run in the DFT code that needed more memory: 59 s on 8 vCPUs (AMD EPYC).", "relaxations with a learned potential, and not DFT (125 atoms): 46 s on one shared H100.", "search for poses with the learned potential PET-MAD-S 1.6.0 and D3 (125 atoms): 2,071 s on 16 vCPUs (AMD EPYC).", "r²SCAN+rVV10 first steps from several poses in the DFT code, 2 runs (125 atoms): 368 to 1,357 s each on 8 vCPUs (AMD EPYC).", "r²SCAN+rVV10 relaxation (125 atoms): 113 s on 8 vCPUs (AMD EPYC).", "r²SCAN+rVV10 single point, 2 runs (125 atoms): 388 to 476 s each on 16 vCPUs (AMD EPYC).", "rev-vdW-DF2 relaxation (125 atoms): 233 s on 8 vCPUs (AMD EPYC).", "rev-vdW-DF2 single point (125 atoms): 111 s on 16 vCPUs (AMD EPYC).", "vdW-DF2 relaxation (125 atoms): 433 s on 8 vCPUs (AMD EPYC).", "vdW-DF2 single point (125 atoms): 138 s on 16 vCPUs (AMD EPYC)."]}